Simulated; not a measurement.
{"formula": "Ba2SrWO6", "space_group": "C2/m", "property": "refractive index and optical absorption", "method": {"name": "r²SCAN by independent particles, moved to HSE06's gap, without excitons, local fields, phonons or spin–orbit coupling", "program": "dft", "known_error": "In our tests on 54 crystals with direct gaps over 1.2 eV, it missed the refractive index measured below the gap by 3% on average, while Abbe numbers were about a quarter too high, and absorption near the edge was often only half the measured."}, "notes": ["If p, d or f levels of W form a band edge, spin–orbit coupling mixes them, which can brighten a weak or forbidden transition, though not one that parity forbids.", "The onsets share the error of HSE06's gap. In our tests on 35 oxides of early transition metals to which it gave over 4 eV, HSE06's gap was always wider than the measured one, mostly an edge of absorption, by 1.0 eV on average.", "Coordinates of k are in the reciprocal axes of the conventional cell.", "The remaining notes are on the crystal's structure and ground state.", "In a wide-gap oxide of Ti, V, Nb, Ta, Mo or W, the gap in r²SCAN is typically 0 to 15% below the measured edge of absorption, by our tests."], "values": {"refractive_index_at_long_wavelengths": 2.03, "electronic_permittivity": 4.11, "refractive_index_at_589_nm": 2.08, "refractive_index_at_589_nm_by_polarisation": {"along b": 2.07, "at 14° from a": 2.08, "at 21° from c": 2.09}, "birefringence_at_long_wavelengths": 0.015, "birefringence_at_589_nm": 0.017, "abbe_number": 28, "onset_of_direct_absorption_at_1_per_μm_eV": 4.79, "onset_above_band_gap_eV": 0.47, "onset_of_direct_absorption_at_10_per_μm_eV": 4.98, "direct_absorption_at_589_nm_per_μm": 0, "efficiency_of_an_ideal_solar_cell_0.5_μm_thick_by_direct_absorption_percent": 0.0}, "structure": {"cell": {"a": 10.444, "b": 6.036, "c": 6.138, "beta": 125.03}, "sites": [["Ba", "4i", 0.2477, 0, 0.7409], ["Sr", "2a", 0, 0, 0], ["W", "2d", 0, 0.5, 0.5], ["O", "4i", 0.2815, 0, 0.2089], ["O", "8j", 0.0404, 0.2749, 0.3233]], "relaxed_in": "r²SCAN", "starting_structure": "a calculated one from the Materials Project"}, "ground_state": {"method": "r²SCAN", "program": "dft", "energy_above_hull_meV_per_atom": 0, "magnetic_order": "none"}, "notes_on_the_results": {"notes": ["Every transition is moved up by 0.99 eV, which makes the least direct gap 4.45 eV, as in HSE06. The band gap in HSE06 is 4.32 eV, and without phonons nothing is absorbed between the two.", "The transition across r²SCAN's least direct gap, at the zone-boundary point k = (1, 0, 0), is forbidden or nearly so: its Kane energy 2|p|²/m is under 0.01 eV. The first transition at that point whose mean Kane energy is 1 eV or more lies 1.58 eV higher.", "Direct absorption that is under 1 per μm, but can still matter in a thick piece, begins at the least direct gap of 4.45 eV.", "The polarisations' onsets lie close together: their spread, from where one reaches 1 per μm to where all do, is 0.04 eV.", "Up to 11 eV, the mean ε₂, smoothed, has peaks of 8.1 at 5.9 eV and 5.0 at 8.7 eV."]}, "run_times": {"this_property": ["HSE06 single point with band energies (10 atoms, 3×3×3 k-mesh, bands at 5 k-points): 11 s on 16 vCPUs (AMD EPYC).", "r²SCAN single point with independent-particle optics, 2 runs (10 atoms, 5×5×5 k-mesh): 16 s (1 k-point for the optics, 38 empty bands) and 6.8 min (54 empty bands) on 4 vCPUs (Intel Xeon).", "Together these used 31 vCPU-minutes."]}}